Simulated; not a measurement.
{"formula": "EuSbO2Br", "space_group": "Cmcm", "property": "relaxed structure and formation energy", "method": {"name": "r²SCAN", "program": "our DFT code", "known_error": "On oxides and halides in our tests, it missed measured formation enthalpies by 0.07 eV per atom and volumes by 1% on average. Its competing phases and elements may have used any of our builds. Put on one zero, their energies agreed within 0.13 meV per atom in nine of ten, but about one magnetic run in fifty ended in another state."}, "notes": ["A learned potential took the relaxation's first steps, and DFT finished it. No distortion of lower symmetry was looked for, except any that an order of spins or orbitals brings, so the crystal may be unstable against one.", "The values with spin–orbit coupling rest on a further run, with no atom moved and the spins started along c. All the others leave it out. In our tests on six compounds, our DFT code and VASP differed by 0.01 eV per atom on average in the coupling's effect on the formation energy.", "The hull is built from a list of measured and predicted phases of these elements, in the same method. Most of those were relaxed by a learned potential and then loosely by DFT, which in a few left the potential's cell as it was.", "Our list of phases has no other structure of this formula, so none was compared.", "r²SCAN can make the volume of a compound of divalent Eu 5% too small.", "Its two gaps alone don't show whether spin–orbit coupling has inverted the bands.", "With spin–orbit coupling a gap in r²SCAN is usually too narrow, unless the bands are inverted, so it needn't be nearer the real one than the gap without.", "r²SCAN can choose the wrong magnetic order, or give one to a crystal that really has none."], "caution": "Some of these results are doubtful; see the notes after them.", "structure": {"cell": {"a": 5.708, "b": 12.542, "c": 5.494}, "sites": [["Eu", "4c", 0, 0.1134, 0.25], ["Sb", "4c", 0, 0.4257, 0.25], ["O", "8e", 0.2752, 0, 0], ["Br", "4c", 0, 0.7559, 0.25]], "relaxed_in": "r²SCAN", "before_relaxation": {"source": "a calculated one, made by putting other elements into a structure from the Materials Project or the Crystallography Open Database and relaxing it with the learned potential PET-OMat", "space_group": "Cmcm", "cell": {"a": 5.739, "b": 12.662, "c": 5.557}, "sites": [["Eu", "4c", 0, 0.1111, 0.25], ["Sb", "4c", 0, 0.4247, 0.25], ["O", "8e", 0.2724, 0, 0], ["Br", "4c", 0, 0.7555, 0.25]]}}, "values": {"formation_energy_eV_per_atom": -2.158, "energy_above_hull_meV_per_atom": 0, "cohesive_energy_eV_per_atom": 4.51, "band_gap_eV": 0.49, "gap_is_direct": false, "least_direct_gap_eV": 0.5, "density_g_per_cm3": 6.51, "volume_Å3_per_atom": 19.67, "magnetic_order": "ferromagnetic", "kind_of_order_is_decided_in_this_method": true, "net_moment_μB_per_formula_unit": 7.0, "formation_energy_with_spin_orbit_eV_per_atom": -2.147, "band_gap_with_spin_orbit_eV": 0.25, "dimensions_of_bonding": 3, "is_polar": false, "nearest_neighbours_Å": {"Sb–O": 2.1, "Eu–O": 2.52, "Eu–Br": 3.2}, "neighbours": {"Eu": "4 O at 2.52 Å and 4 Br (2 at 3.20 and 2 at 3.37 Å) [EuO₄Br₄ square antiprism]", "Sb": "4 O at 2.10 Å [SbO₄, all to one side, with angles of 75, 82 and 127°]", "O": "2 Sb at 2.10 Å (105° apart) and 2 Eu at 2.52 Å", "Br": "4 Eu (2 at 3.20 and 2 at 3.37 Å)"}, "shortest_distances_of_other_pairs_Å": {"Sb–Sb": 3.32, "Eu–Sb": 3.7, "Eu–Eu": 3.95}, "lowest_mixture_of_other_formulas": [{"formula": "EuSb2O4Br", "space_group": "P2_1/c", "share_of_atoms": 0.369, "formation_energy_eV_per_atom": -1.949, "structure_is_by_analogy": true}, {"formula": "Eu5Sb3O14", "space_group": "R-3m", "share_of_atoms": 0.339, "formation_energy_eV_per_atom": -2.626, "structure_is_by_analogy": true}, {"formula": "EuBr2", "space_group": "P4/n", "share_of_atoms": 0.231, "formation_energy_eV_per_atom": -2.324, "structure_is_from": "the Materials Project"}, {"formula": "Sb", "share_of_atoms": 0.061}], "energy_above_that_mixture_meV_per_atom": -13}, "notes_on_the_results": {"notes": ["Through its 4 O and 4 Br, Eu shares edges with 6 Eu and 2 Sb, and corners with 4 Eu and 4 Sb. Through its 4 O, Sb shares edges with 2 Eu and 2 Sb, and corners with 4 Eu.", "The formation energy is relative to distorted bcc Eu (antiferromagnetic in r²SCAN), rhombohedral Sb, O₂ molecules and solid Br₂.", "The relaxed crystal is itself among the listed phases, one from OQMD.", "Going by its formulas, the lowest mixture of competing phases holds more trivalent Eu than the crystal does. r²SCAN binds that ion too weakly, and so puts the crystal too low against that mixture.", "The band gap is indirect, from a point near k = (0.26, 0, 0) to a point near k = (0, 0.67, 0). Both edges of the gap belong to the majority spin. The least direct gap within one spin lies at a point near k = (0, 0.62, 0). r²SCAN puts europium's filled 4f states too high, so the real gap may be much wider than r²SCAN's. Here k is in the reciprocal axes of the conventional cell."]}, "run_times": {"relaxation_and_ground_state": ["Our DFT code, r²SCAN single point, 11 runs (spin-polarised): from 19 s (10 atoms, 100 k-points, light settings) to 42 s (10 atoms, 256 k-points) on 4 vCPUs (Intel Xeon), summing to 5.4 min.", "Our DFT code, r²SCAN single point, 6 runs (20 atoms, spin-polarised): from 6 s (36 k-points, light settings) to 24 s (120 k-points) on 16 vCPUs, summing to 82 s.", "Our DFT code, r²SCAN relaxation (10 atoms, 90 k-points, spin-polarised, 6 steps): 17 s on 16 vCPUs (Intel Xeon).", "Our DFT code, r²SCAN single point with band energies, 3 runs (10 atoms, 240 k-points, spin-polarised): from 8 s (bands at 18 k-points) to 15 s (bands at 41 k-points) on 16 vCPUs, summing to 33 s.", "Our DFT code, r²SCAN single point with band energies (10 atoms, 64 k-points, bands at 18 k-points, spin-polarised): 27 s on 4 vCPUs (Intel Xeon).", "Our DFT code, r²SCAN+SOC single point with band energies, 2 runs (10 atoms, 64 k-points): 15 s (with a search for the band edges over many further k-points) and 21 s (bands at 18 k-points) on 16 vCPUs (Intel Xeon).", "Together these used 68 vCPU-minutes."]}}